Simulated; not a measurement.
{"formula": "Cr4Mn2Ga3N3", "space_group": "C2/c", "property": "relaxed structure and formation energy", "method": {"name": "r²SCAN", "program": "dft", "known_error": "On magnetic metals in our tests, it missed measured formation enthalpies by 0.08 eV per atom and volumes by 2% on average. Its competing phases and elements may have used any of our builds. Put on one zero, their energies agreed within 0.13 meV per atom in nine of ten, but about one magnetic run in fifty ended in another state."}, "notes": ["A learned potential took the relaxation's first steps, and DFT finished it. No distortion of lower symmetry was looked for, except any that an order of spins or orbitals brings, so the crystal may be unstable against one.", "The hull is built from a list of measured and predicted phases of these elements, in the same method. Most of those were relaxed by a learned potential and then loosely by DFT, which in a few left the potential's cell as it was.", "In our tests the cohesive energies of 22 transition metals missed by 0.4 eV per atom on average, and a compound carries its elements' errors in proportion.", "The states at the Fermi level are averaged over about 0.1 eV.", "A label such as Cr1 counts that element's sites, in the structure's order.", "Our list of phases has no other structure of this formula, so none was compared.", "r²SCAN can give a metal moments that are too large, or that the real one lacks, and can choose the wrong order."], "values": {"formation_energy_eV_per_atom": -0.48, "energy_above_hull_meV_per_atom": 50, "cohesive_energy_eV_per_atom": 4.09, "band_gap_eV": 0.0, "states_at_fermi_level_per_eV_per_atom": 0.25, "unenhanced_sommerfeld_coefficient_mJ_per_K2_per_mol_of_atoms": 0.58, "density_g_per_cm3": 6.67, "volume_Å3_per_atom": 11.8, "magnetic_order": "antiferromagnetic", "kind_of_order_is_decided_in_this_method": true, "net_moment_μB_per_formula_unit": 0.0, "dimensions_of_bonding": 3, "is_polar": false, "nearest_neighbours_Å": {"Cr–N": 1.98, "Mn–N": 2.1, "Mn–Ga": 2.66}, "neighbours": {"Cr1 and Cr2": "3 N at 1.98 to 2.00 Å, 3 Ga at 2.67 to 2.69 Å, 5 Cr at 2.72 to 2.93 Å and 4 Mn at 2.88 to 2.94 Å", "Mn": "3 N (1 at 2.10 and 2 at 2.11 Å), 3 Ga (1 at 2.66, 1 at 2.67 and 1 at 2.68 Å), 8 Cr at 2.88 to 2.94 Å and 1 Mn at 3.03 Å", "Ga1 and Ga2": "2 Mn at 2.66 to 2.68 Å, 4 Cr at 2.67 to 2.69 Å and 6 Ga (4 at 2.78 to 2.80 and 2 at 3.15 to 3.17 Å)", "N1 and N2": "4 Cr at 1.98 to 2.00 Å and 2 Mn at 2.10 to 2.11 Å [NCr₄Mn₂ octahedron, angles 86 to 94°]"}, "lowest_mixture_of_other_formulas": [{"formula": "CrN", "space_group": "Fm-3m", "share_of_atoms": 0.5, "formation_energy_eV_per_atom": -0.862, "structure_is_from": "the Materials Project"}, {"formula": "MnGa", "space_group": "P4/mmm", "share_of_atoms": 0.333, "formation_energy_eV_per_atom": -0.236, "structure_is_from": "the Materials Project"}, {"formula": "CrGa", "space_group": "P4/mmm", "share_of_atoms": 0.167, "formation_energy_eV_per_atom": -0.126, "structure_is_by_analogy": true}], "energy_above_that_mixture_meV_per_atom": 50}, "structure": {"cell": {"a": 8.699, "b": 5.063, "c": 13.185, "beta": 102.73}, "sites": [["Cr", "8f", 0.1107, 0.0852, 0.0832], ["Cr", "8f", 0.2233, 0.0828, 0.4166], ["Mn", "8f", 0.049, 0.418, 0.9013], ["Ga", "4e", 0, 0.9454, 0.25], ["Ga", "8f", 0.1812, 0.4023, 0.25], ["N", "4c", 0.25, 0.25, 0], ["N", "8f", 0.0834, 0.2496, 0.5001]], "relaxed_in": "r²SCAN", "before_relaxation": {"source": "a calculated one from the Open Quantum Materials Database", "space_group": "C2/c", "cell": {"a": 8.692, "b": 5.045, "c": 12.638, "beta": 103.35}, "sites": [["Cr", "8f", 0.11, 0.0827, 0.0795], ["Cr", "8f", 0.223, 0.0833, 0.4206], ["Mn", "8f", 0.054, 0.4152, 0.9082], ["Ga", "4e", 0, 0.9324, 0.25], ["Ga", "8f", 0.1731, 0.4121, 0.2493], ["N", "4c", 0.25, 0.25, 0], ["N", "8f", 0.0821, 0.2538, 0.5002]]}}, "notes_on_the_results": {"notes": ["Through its 3 N, each Cr shares edges with 2 Cr and 1 Mn, and corners with 5 Cr (Cr–N–Cr 94 to 180°) and 4 Mn. Through its 3 N, Mn shares edges with 2 Cr and 1 Mn, and corners with 8 Cr and 1 Mn (Mn–N–Mn 180°). That count leaves out Ga.", "The formation energy is relative to antiferromagnetic bcc Cr, antiferromagnetic δ-Mn (lower in r²SCAN than its usual form), α-Ga and N₂ molecules."]}, "run_times": {"relaxation_and_ground_state": ["The learned potential PET-OMat, first guess at the structure, which DFT may not use (24 atoms): 11 s on 4 vCPUs (AMD EPYC).", "r²SCAN single point, 2 runs (24 atoms, 36 k-points, spin-polarised): 22 to 30 s each on 4 vCPUs (AMD EPYC).", "r²SCAN single point, 91 runs: from 11 s (24 atoms, 160 k-points, light settings) to 2.0 min (24 atoms, 160 k-points, spin-polarised, light settings) on 16 vCPUs, summing to 68 min.", "r²SCAN relaxation, 7 runs (spin-polarised): from 49 s (48 atoms, 80 k-points, 7 steps) to 1.9 min (24 atoms, 160 k-points, 7 steps) on 16 vCPUs, summing to 9.0 min.", "r²SCAN single point with band energies (24 atoms, 300 k-points, bands at 219 k-points, spin-polarised): 3.2 min on 16 vCPUs (Intel Xeon).", "Together these used 21 vCPU-hours."]}}